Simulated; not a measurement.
{"formula": "LaRhP", "space_group": "I4_1md", "property": "plasma frequency and Fermi velocity", "method": {"name": "r²SCAN", "program": "The DFT code and BoltzTraP2 26.3.1", "known_error": "In our tests on 28 metals, its plasma frequencies missed the measured ones by 13% in the median and were mostly too high, most of all in the magnets Fe and FeSn, at 1.7 and 2.6 times the measured."}, "notes": ["BoltzTraP2 interpolated the bands from 387 irreducible k-points. The sums over the Fermi surface are at 300 K, without spin–orbit coupling. The plasma frequency is Drude's, unscreened. All electrons are taken to have one mean free path λ, which isn't calculated. Correlations that make electrons heavier are left out."], "caution": "The crystal's structure or ground state is in some doubt; see the notes after the results.", "values": {"plasma_frequency_eV": 3.2, "rms_fermi_velocity_1e5_m_per_s": 4.05, "resistivity_times_mean_free_path_1e-16_ohm_m2": 20.2, "lowest_plasma_frequency_eV": 2.64, "highest_plasma_frequency_eV": 3.44, "resistivity_times_mean_free_path_along_best_axis_1e-16_ohm_m2": 17.5, "resistivity_times_mean_free_path_along_worst_axis_1e-16_ohm_m2": 29.4}, "structure": {"cell": {"a": 4.139, "c": 14.391}, "sites": [["La", "4a", 0, 0, 0], ["Rh", "4a", 0, 0, 0.4124], ["P", "4a", 0, 0, 0.5792]], "relaxed_in": "r²SCAN", "starting_structure": "a calculated one from the Materials Project"}, "ground_state": {"method": "r²SCAN", "program": "dft", "energy_above_hull_meV_per_atom": 0, "magnetic_order": "none"}, "notes_on_the_results": {"notes": ["The plasma frequency is 3.44 eV in the ab plane and 2.64 along c, with a root mean square of 3.20.", "The resistivity times λ is 17.5 × 10⁻¹⁶ Ω m² in the ab plane and 29.4 along c, with a harmonic mean of 20.2.", "The remaining notes are on the crystal's structure and ground state.", "Learned potentials relaxed some other structures of this formula and put them higher, and DFT didn't calculate them, so one may still be lower."]}, "run_times": {"this_property": ["r²SCAN single point with band energies, 2 runs (6 atoms, 400 k-points): 13 s (bands at 65 k-points) and 20 s (bands at 161 k-points) on 4 vCPUs (AMD EPYC).", "r²SCAN single point with band energies, 3 runs (6 atoms, 400 k-points): from 7 s (bands at 387 k-points) to 14 s (bands at 320 k-points) on 16 vCPUs (AMD EPYC), summing to 30 s.", "BoltzTraP2, band interpolation and Boltzmann transport, 3 runs (6 atoms, 3 bands): from 3 s (387 irreducible k-points) to 4 s (161 irreducible k-points) on 4 vCPUs (Intel Xeon), summing to 11 s.", "Together these used 11 vCPU-minutes."]}}